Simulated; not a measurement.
{"formula": "Y5PdS4", "space_group": "C2/m", "property": "orbital make-up of the electronic states", "method": {"name": "r²SCAN, with Löwdin's projections of the states", "program": "our DFT code", "known_error": "In our tests on 61 crystals, our DFT code and VASP agreed within 0.05 eV on a centre and 1 point on a share nine times in ten, but another choice of orbitals often changes a share by 10 to 60% of itself, and typically moves a centre by 0.1 eV, or by 0.3 for an early metal's d and 0.7 for a metal's p."}, "notes": ["Our DFT code projects the states on free atoms' orbitals, made orthogonal by Löwdin's method, and our own script averages over energy, so counts and shares are approximate.", "A shell's centre is the mean energy of the middle 80% of its filled states, over all its element's atoms, and its marks are the means around their 10% and 90% points. Its count includes its share of the bonds, so a formally empty shell has one too.", "Energies are from the Fermi level, and states are counted down to −12 eV, or −17 for Y 4d and S 3p. A shell may have gaps between its marks, so its centre is a mean and needn't be a level. Weight in a distant band can pull a mark far out, and the centre too.", "Densities of states are of both spins, and are converged to about 5%, except beside narrow peaks and in dips. Those at the Fermi level are averaged over about 0.1 eV, so beside a steep edge they take in its tail.", "The rest of the states lies in shells that aren't named, such as most elements' outer s, or in no orbital, as between the atoms. Most metals' empty p shells aren't projected on, so their neighbours' counts and shares take in part of that weight.", "The d shell of Y is wide enough to take in part of the neighbours' states, so its weight in the filled states and at the Fermi level can be too high."], "structure": {"cell": {"a": 13.236, "b": 3.896, "c": 9.766, "beta": 119.84}, "sites": [["Y", "2a", 0, 0, 0], ["Y", "4i", 0.201, 0, 0.8031], ["Y", "4i", 0.4004, 0, 0.6008], ["Pd", "2c", 0, 0, 0.5], ["S", "4i", 0.199, 0, 0.2968], ["S", "4i", 0.3989, 0, 0.0948]], "relaxed_in": "r²SCAN", "starting_structure": "a calculated one from the Alexandria database"}, "values": {"filled_shells": {"Y 4d": {"electrons_per_atom": 2.1, "centre_eV": null, "lower_mark_eV": null, "upper_mark_eV": -0.3}, "Pd 4d": {"electrons_per_atom": 9.2, "centre_eV": -3.66, "lower_mark_eV": -4.2, "upper_mark_eV": -3.4}, "S 3p": {"electrons_per_atom": 4.7, "centre_eV": -5.29, "lower_mark_eV": -6.3, "upper_mark_eV": -4.3}}, "states_at_the_fermi_level_per_eV_per_atom": 0.45, "mean_states_per_eV_per_atom_in_ranges_from_the_fermi_level": {"−1.5 to 0 eV": 0.33, "−0.3 to 0 eV": 0.43, "0 to 0.3 eV": 0.47, "0 to 1.5 eV": 0.52}, "shares_at_the_fermi_level_percent": {"Y 4d": 76, "S 3p": 6, "Pd 4d": 2, "the rest": 15}, "states_at_the_fermi_level_per_eV_per_atom_of_its_element": {"Y 4d": 0.68, "Pd 4d": 0.098, "S 3p": 0.072}}, "ground_state": {"method": "r²SCAN", "program": "our DFT code", "energy_above_hull_meV_per_atom": 22, "magnetic_order": "none"}, "notes_on_the_results": {"notes": ["Part of Y 4d lies far down, among the s bands, which pull its lower mark down to −9.9 eV, and can pull its centre too, which comes out at −3.42 eV, so neither is given as a value.", "Within 1.5 eV of the Fermi level the density of states, per eV and atom and averaged over about 0.1 eV, is highest (0.71) at the upper end of that range. Within 1.5 eV of the Fermi level it is lowest (0.013) at the lower end of that range."]}, "run_times": {"this_property": ["Our DFT code, r²SCAN single point with density of states (10 atoms, 10×10×10 k-mesh, 18×18×18 k-mesh for the density of states): 2.3 min on 16 vCPUs (AMD EPYC)."]}}